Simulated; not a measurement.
{"formula": "La4Zn3Si", "space_group": "P4/mmm", "property": "electric field gradients and quadrupole couplings", "method": {"name": "r²SCAN", "program": "dft", "known_error": "In our tests on 74 crystals, 83 quadrupole couplings of various elements lay typically 10% from the measured ones, and within 25% four times in five, though small ones can be far off."}, "notes": ["The gradients are for atoms at rest. Vzz is the tensor's principal value of largest size. A coupling is the size of eQVzz/h, for the isotope's tabulated quadrupole moment Q (Stone, IAEA, INDC(NDS)-0833, 2021). A site's number counts its element's sites in the structure's order."], "caution": "Some of these results are doubtful; see the notes after them.", "structure": {"cell": {"a": 3.82, "c": 14.486}, "sites": [["La", "2g", 0, 0, 0.1256], ["La", "2g", 0, 0, 0.3895], ["Zn", "1c", 0.5, 0.5, 0], ["Zn", "2h", 0.5, 0.5, 0.2499], ["Si", "1d", 0.5, 0.5, 0.5]], "relaxed_in": "r²SCAN", "starting_structure": "a calculated one from the Alexandria database"}, "values": {"sites": {"La1": {"Vzz_1e21_V_per_m2": 0.98, "asymmetry": 0.0, "Vzz_axis": "along c", "isotope": "139La", "quadrupole_coupling_size_MHz": 4.89, "highest_NQR_line_MHz": 1.05}, "La2": {"Vzz_1e21_V_per_m2": 9.91, "asymmetry": 0.0, "Vzz_axis": "along c (towards a neighbouring La)", "isotope": "139La", "quadrupole_coupling_size_MHz": 49.4, "highest_NQR_line_MHz": 10.6}, "Zn1": {"Vzz_1e21_V_per_m2": -0.4, "asymmetry": 0.0, "isotope": "67Zn", "quadrupole_coupling_size_MHz": 1.19, "highest_NQR_line_MHz": 0.358}, "Zn2": {"Vzz_1e21_V_per_m2": 1.72, "asymmetry": 0.0, "isotope": "67Zn", "quadrupole_coupling_size_MHz": 5.07, "highest_NQR_line_MHz": 1.52}, "Si": {"Vzz_1e21_V_per_m2": 1.9, "asymmetry": 0.0}}}, "ground_state": {"method": "r²SCAN", "program": "dft", "energy_above_hull_meV_per_atom": 78, "magnetic_order": "none"}, "notes_on_the_results": {"notes": ["At Zn1, Zn2 and Si, a coarser mesh of k-points may change the gradient by up to a quarter, or by 0.04 × 10²¹ V/m² where it is small."]}, "run_times": {"this_property": ["r²SCAN single point with electric field gradients (8 atoms, 1,800 k-points): 18 s on 16 vCPUs (Intel Xeon).", "r²SCAN single point with electric field gradients (8 atoms, 864 k-points): 42 s on 4 vCPUs (Intel Xeon).", "Together these used 7.6 vCPU-minutes."]}}